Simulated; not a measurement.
{"formula": "CsAuI3", "space_group": "I4/mmm", "property": "an insulator's optical gap, which is its quasiparticle gap less the exciton's binding", "method": {"name": "G₀W₀ with the Wannier–Mott model, starting from the crystal as relaxed in r²SCAN+rVV10", "program": "dft", "as_run": ["Optical gap by G₀W₀, with the Wannier–Mott model in place of the Bethe–Salpeter equation, in the DFT code, from r²SCAN's states on its structure from r²SCAN+rVV10. Spin–orbit coupling, phonons and the ions' screening are left out."], "by_quantity": ["optical gap: G₀W₀ and the Wannier–Mott model, for the lowest exciton, which may be dark or indirect; with the binding by the Wannier–Mott model"], "in_general": "The lowest singlet exciton's binding energy is taken off G₀W₀'s gap from r²SCAN, which copper can make 1 eV too low. Spin–orbit coupling, phonons and the ions' screening are left out. The result missed 45 measured optical gaps above 3 eV by 0.4 eV on average, against HSE06's 0.8. It was 0.3 eV too high in d⁰ and f⁰ oxides under 5 eV, probably partly because our basis is incomplete, and averaged 0.3 too low above 5 eV. The DFT code calculates the quasiparticle levels and solves the equation. Our own scripts extrapolate both in k-points and basis, subtract the binding from the gap, and solve the Wannier–Mott model for an exciton that is too wide.", "caveats": ["No parameter was fitted to measurement, but r²SCAN is G₀W₀'s usual start here because it came nearest to measured gaps in tests, which may have included this crystal."]}, "notes": ["Optical gap by G₀W₀, with the Wannier–Mott model in place of the Bethe–Salpeter equation, in the DFT code, from r²SCAN's states on its structure from r²SCAN+rVV10. Spin–orbit coupling, phonons and the ions' screening are left out."], "caution": "Some of these results are doubtful; see the notes after them.", "structure": {"cell": {"a": 8.216, "c": 11.992}, "sites": [["Cs", "4d", 0, 0.5, 0.25], ["Au", "2a", 0, 0, 0], ["Au", "2b", 0, 0, 0.5], ["I", "4e", 0, 0, 0.2183], ["I", "8h", 0.2689, 0.2689, 0]], "relaxed_in": "r²SCAN+rVV10", "starting_structure": "a measured one from the Crystallography Open Database"}, "values": {"optical_gap_by_G₀W₀_and_the_Wannier–Mott_model_in_eV": "0.87 (with the binding by the Wannier–Mott model)", "energy_of_the_lowest_direct_exciton_by_G₀W₀_and_the_Wannier–Mott_model_in_eV": 0.89, "excess_of_the_least_direct_gap_over_the_band_gap_by_G₀W₀_before_the_exciton_in_eV": 0.03, "binding_energy_of_the_exciton_that_the_optical_gap_counts_in_eV": "0.02 (by the Wannier–Mott model)", "band_gap_by_G₀W₀_before_the_exciton_in_eV": 0.89, "is_found_to_have_a_dark_or_weak_lowest_exciton_with_no_bright_line_within_0.4_eV_(counted_as_no_if_its_brightness_isn't_calculated)": false}, "notes_on_the_results": {"notes": ["Band gap by G₀W₀: 0.89 eV, indirect, from a point near k = (0.4, 0, 0) to the zone-boundary point k = (0.5, 0, 0.5). At their nearest, the two edges' k-points lie 0.27 Å⁻¹ apart. The least direct gap is 0.91 eV, at a point near k = (0.45, 0, 0). Other k-points, in another valley or along a flat band, lie so near an edge in energy that whether the gap is direct is too close to tell. Taken at face value, the conduction band is about as high at a point near k = (0.49, 0, 0.01) as at the zone-boundary point k = (0.5, 0, 0.5). In r²SCAN+rVV10 the conduction-band bottom is at a point near k = (0.49, 0, 0.01), where G₀W₀'s band is too near its own bottom to tell which is lower. Here k is in the reciprocal axes of the conventional cell.", "The bands' curvature at r²SCAN's least direct gap suggests, by its mean over directions, an exciton with a radius of 54 Å, too wide for the equation's k-meshes, so the equation wasn't tried. The Wannier–Mott model stands in, with r²SCAN's masses and an electronic permittivity of 11.83 by perturbation theory. It gives a binding energy of 0.02 eV. The model is solved variationally, with a hydrogen-like orbit that has its own radius along each axis, since a mean over directions would bind this exciton too weakly. The exciton's brightness isn't calculated.", "Optical gap: 0.87 eV, with a numerical error of about 0.17 eV. The binding energy is taken off the band gap, which lies a little under the least direct one."], "on_the_method": {"caveats": ["The bands' curvature at r²SCAN's least direct gap suggests, by its mean over directions, an exciton with a radius of 54 Å, too wide for the equation's k-meshes, so the equation wasn't tried. The Wannier–Mott model stands in, with r²SCAN's masses and an electronic permittivity of 11.83 by perturbation theory. It gives a binding energy of 0.02 eV."], "uncertainty_of_the_calculation": {"optical gap": "0.17 eV"}}}, "run_times": {"this_calculation": ["G₀W₀@r²SCAN quasiparticle energies with their ground state, 3 runs (10 atoms): from 17 s (16 k-points, 998 bands, 100 eV screening cutoff) to 54 s (1 k-point, 3,932 bands, 260 eV screening cutoff) on 16 vCPUs (AMD EPYC), summing to 89 s.", "G₀W₀@r²SCAN quasiparticle energies with their ground state, 3 runs (10 atoms, 1 k-point): from 16 s (998 bands, 100 eV screening cutoff) to 93 s (2,027 bands, 165 eV screening cutoff) on 4 vCPUs (Intel Xeon), summing to 2.7 min.", "G₀W₀@r²SCAN quasiparticle energies with their ground state, 2 runs (10 atoms, 998 bands, 100 eV screening cutoff): 31 s (4×4×4 k-mesh) and 63 s (128 k-points) on 60 vCPUs (AMD EPYC).", "r²SCAN+rVV10 single point with band energies, 3 runs (10 atoms, 75 k-points): from 9 s (bands at 6 k-points) to 17 s (bands at 11 k-points) on 4 vCPUs, summing to 38 s.", "r²SCAN single point, 2 runs (10 atoms): 11 s (3×3×3 k-mesh) and 21 s (5×5×5 k-mesh) on 4 vCPUs.", "r²SCAN single point with band energies, 2 runs (10 atoms): 8 s (75 k-points, bands at 60 k-points) and 9 s (5×5×5 k-mesh, bands at 53 k-points) on 16 vCPUs (AMD EPYC).", "r²SCAN single point with band energies, 6 runs (10 atoms): from 11 s (75 k-points, bands at 5 k-points) to 23 s (75 k-points, bands at 33 k-points) on 4 vCPUs (Intel Xeon), summing to 96 s.", "r²SCAN DFPT permittivity and Born charges with their ground state (10 atoms, 200 k-points, 800-point k-mesh for the field's response in a reduced basis): 4.6 min on 16 vCPUs (AMD EPYC).", "r²SCAN+SOC single point with band energies, 2 runs (10 atoms, 75 k-points): 16 s (bands at 9 k-points) and 40 s (with a search for the band edges over many further k-points) on 16 vCPUs (AMD EPYC).", "Together these used 3.9 vCPU-hours."]}}